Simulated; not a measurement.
{"formula": "FeNiAl2", "space_group": "Fm-3m", "property": "magnetic ground state among collinear orders", "method": {"name": "r²SCAN", "program": "dft", "known_error": "On metals of V to Ni other than oxides and halides in our tests, it told rightly whether a magnet has a net moment or is an antiferromagnet in 82 of 96, made strong magnets' net moments 14% too large on average, and gave moments to 13 of 22 that have no magnetic order. Its competing phases and elements may have used any of our builds. Put on one zero, their energies agreed within 0.13 meV per atom in nine of ten, but about one magnetic run in fifty ended in another state."}, "notes": ["The moments are spins alone, and a site's is that within a sphere whose radius is about 0.4 of its atom's shortest bond.", "r²SCAN puts the magnetic metals Cr, Fe and Co too low in energy beside many of their compounds, so one that has been made can seem unstable, most of all where that element is among its competing phases.", "Plain r²SCAN's moments in the antiferromagnetic metals that we tested were about right where the measured ones are large, but 1 to 2 μB too high where those are about 2 μB or less. Plain r²SCAN also gives moments, small or large, to many metals that have no magnetic order."], "caution": "Some of these results are doubtful; see the notes after them.", "structure": {"cell": {"a": 5.743}, "sites": [["Fe", "4a", 0, 0, 0], ["Ni", "4b", 0.5, 0.5, 0.5], ["Al", "8c", 0.25, 0.25, 0.25]], "relaxed_in": "r²SCAN", "starting_structure": "a calculated one from the Open Quantum Materials Database"}, "values": {"magnetic_order": "antiferromagnetic", "kind_of_order_is_decided_in_this_method": true, "net_moment_μB_per_formula_unit": 0.0, "site_moments_μB": {"Fe": [1.5, -1.5]}, "list_of_orders": [{"order": "spins opposed in 2/3 of the Fe–Fe pairs at 4.04 Å and none at 5.72 Å", "energy_meV_per_magnetic_atom": -99}, {"order": "the ground state's order (spins opposed in 2/3 of the Fe–Fe pairs at 4.04 Å and 1/3 at 5.72 Å)", "energy_meV_per_magnetic_atom": -96}, {"order": "spins opposed in half of the Fe–Fe pairs at 4.04 Å and all at 5.72 Å (1.1 μB on Fe)", "energy_meV_per_magnetic_atom": -4.6}, {"order": "parallel spins (0.9 μB on Fe)", "energy_meV_per_magnetic_atom": 0}]}, "ground_state": {"method": "r²SCAN", "program": "dft", "energy_above_hull_meV_per_atom": 37}, "notes_on_the_results": {"notes": ["By their coarse meshes of k-points, the list's energies can be several meV off.", "Another structure of this formula, one from OQMD in space group P4/mmm, lies 23 meV per atom below the crystal.", "Spins are opposed in 2/3 of the Fe–Fe pairs at 4.06 Å and in 1/3 at 5.74 Å.", "This is the lowest state found from nine collinear starts. The list's distances and energies, per Fe, are from rougher runs with fewer k-points, on the structure relaxed from parallel spins. With the two compared states relaxed and with the full k-points, this state lies 107 meV per Fe below parallel spins. The order that is lowest in the list ends 1.0 meV per Fe above this one. The list leaves out the state without moments, which lies at +54.", "In its magnetic order, a distortion strains the crystal by up to 1.4%, which is averaged out in the structure that is given."]}}